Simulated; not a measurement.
{"formula": "CdSeF6", "space_group": "R-3", "property": "spin–orbit splittings at the band edges", "method": {"name": "r²SCAN with spin–orbit coupling", "program": "dft", "known_error": "In our tests on 11 semiconductors with no atom heavier than tellurium, r²SCAN's split-off energies were typically 5% under the measured ones (in Carrier and Wei, arXiv:cond-mat/0403409), while its gaps are usually too narrow, and its spin splittings have had only one test against measurement (Sakano et al., arXiv:1205.3005)."}, "notes": ["The bands, and so the gap, were made self-consistent with spin–orbit coupling, with no atom moved.", "The crystal has an inversion, which with time reversal keeps every level twofold, so no band's spins are split.", "Coordinates of k are in the reciprocal axes of the conventional cell.", "The remaining notes are on the crystal's structure and ground state.", "The gap of a halide in r²SCAN is typically 25 to 35% too narrow, by our tests."], "structure": {"cell": {"a": 5.236, "c": 14.673}, "sites": [["Cd", "3a", 0, 0, 0], ["Se", "3b", 0, 0, 0.5], ["F", "18f", 0.008, 0.3051, 0.5771]], "relaxed_in": "r²SCAN", "starting_structure": "a calculated one from the Alexandria database"}, "values": {"r²SCAN_gap_without_the_coupling_eV": 3.85, "r²SCAN_gap_with_the_coupling_eV": 3.82, "valence_top_at": "zone-boundary point k = (0, 0.5, 1)", "conduction_bottom_at": "zone-boundary point k = (0.5, 0, 0.5)", "valence_spin_splitting_meV": 0, "valence_spin_splitting_coefficient_α_eV_Å": 0, "conduction_spin_splitting_meV": 0, "conduction_spin_splitting_coefficient_α_eV_Å": 0}, "ground_state": {"method": "r²SCAN", "program": "dft", "energy_above_hull_meV_per_atom": 121, "magnetic_order": "none"}, "notes_on_the_results": {"notes": ["Without the coupling, neither edge is a threefold level that lies clear of the other bands, so no split-off energy is given."]}, "run_times": {"this_property": ["r²SCAN+SOC single point with band energies (8 atoms, 98 k-points, with a search for the band edges over many further k-points): 6 s on 16 vCPUs (Intel Xeon)."]}}